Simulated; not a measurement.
{"formula": "PbWO4I", "space_group": "C2/m", "property": "orbital make-up of the electronic states", "method": {"name": "r²SCAN+rVV10, with Löwdin's projections of the states", "program": "our DFT code", "known_error": "In our tests on 61 crystals, our DFT code and VASP agreed within 0.05 eV on a centre and 1 point on a share nine times in ten, but another choice of orbitals often changes a share by 10 to 60% of itself, and typically moves a centre by 0.1 eV, or by 0.3 for an early metal's d and 0.7 for a metal's p."}, "notes": ["Our DFT code projects the states on free atoms' orbitals, made orthogonal by Löwdin's method, and our own script averages over energy, so counts and shares are approximate.", "A shell's centre is the mean energy of the middle 80% of its filled states, over all its element's atoms, and its marks are the means around their 10% and 90% points. Its count includes its share of the bonds, so a formally empty shell has one too.", "What a shell has below the lowest energy that is counted, as in the 2s bands of N, O and F, is left out, so its count can be short.", "Energies are from the valence-band top, and states are counted down to −12 eV, or −17 for Pb 6s. A shell may have gaps between its marks, so its centre is a mean and needn't be a level. Weight in a distant band can pull a mark far out, and the centre too.", "The shares of the highest filled and the lowest empty state are means over any states that are degenerate with them. Those within 0.3 eV can differ, since a flatter band nearby can outweigh that state.", "The rest of the states lies in shells that aren't named, such as most elements' outer s, or in no orbital, as between the atoms. Most metals' empty p shells aren't projected on, so their neighbours' counts and shares take in part of that weight.", "These states are calculated without spin–orbit coupling, which would split I 5p, Pb 6p and W 5d.", "The remaining notes are on the crystal's structure and ground state.", "The gap in r²SCAN+rVV10 is typically 20 to 30% too narrow, by our tests.", "With spin–orbit coupling a gap in r²SCAN+rVV10 is usually too narrow, so it needn't be nearer the real one than the gap without."], "structure": {"cell": {"a": 11.841, "b": 7.219, "c": 7.12, "beta": 104.64}, "sites": [["Pb", "4i", 0.2288, 0, 0.3411], ["W", "4i", 0.1277, 0, 0.7657], ["O", "4i", 0.0233, 0, 0.2444], ["O", "4i", 0.2121, 0, 0.0111], ["O", "8j", 0.1639, 0.1949, 0.6386], ["I", "4i", 0.4673, 0, 0.8059]], "relaxed_in": "r²SCAN+rVV10", "starting_structure": "a calculated one from the Alexandria database"}, "values": {"filled_shells": {"Pb 6s": {"electrons_per_atom": 1.9, "centre_eV": -5.17, "lower_mark_eV": -7.2, "upper_mark_eV": -0.7}, "Pb 6p": {"electrons_per_atom": 0.8, "centre_eV": -3.77, "lower_mark_eV": -4.9, "upper_mark_eV": -1.5}, "W 5d": {"electrons_per_atom": 3.2, "centre_eV": -4.13, "lower_mark_eV": -5.1, "upper_mark_eV": -2.8}, "O 2p": {"electrons_per_atom": 4.8, "centre_eV": -2.63, "lower_mark_eV": -4.8, "upper_mark_eV": -1.1}, "I 5p": {"electrons_per_atom": 4.9, "centre_eV": -1.74, "lower_mark_eV": -4.0, "upper_mark_eV": -0.2}}, "shares_within_0.3_eV_of_the_valence_band_top_percent": {"I 5p": 80, "O 2p": 16, "Pb 6s": 2, "Pb 6p": 1, "W 5d": 1, "the rest": 1}, "shares_within_0.3_eV_of_the_conduction_band_bottom_percent": {"I 5p": 81, "Pb 6p": 4, "O 2p": 4, "Pb 6s": 2, "W 5d": 1, "the rest": 8}, "shares_of_the_highest_filled_state_percent": {"I 5p": 82, "O 2p": 18}, "shares_of_the_lowest_empty_state_percent": {"I 5p": 80, "Pb 6p": 5, "O 2p": 3, "W 5d": 2, "Pb 6s": 1, "the rest": 9}}, "ground_state": {"method": "r²SCAN+rVV10", "program": "our DFT code", "energy_above_hull_meV_per_atom": 124, "magnetic_order": "none"}, "run_times": {"this_property": ["Our DFT code, r²SCAN+rVV10 single point with density of states (14 atoms, 4×4×4 k-mesh, 648-point k-mesh for the density of states): 66 s on 16 vCPUs (Intel Xeon)."]}}